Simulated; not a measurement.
{"material": "amorphous Al₀.₅B₀.₅O₀.₆N₀.₆ on Si", "family": "amorphous insulators on silicon, germanium and other cubic channels", "design": {"channel": "Si", "host": "B", "guest": "Al", "share": 0.5, "nitrogen": 0.5}, "what": "one periodic stack of amorphous Al₀.₅B₀.₅O₀.₆N₀.₆ and Si(001), with two interfaces", "formula": "Al36B36N50O49Si88", "method": "A stack is periodic, with two abrupt interfaces on Si(001), and has no native oxide, interlayer, hydrogen or fixed charge. The insulator has just enough extra anions to take the electrons of the faces' cut bonds. The insulator was melted and quenched between the faces by the learned potential PET-MAD, with every mass set to 25 u, under restraints that keep the channel whole, its back bonds free of anions, the anions apart and the film unpolarised. Then r²SCAN relaxed it for up to about eight steps at one k-point, with the channel's inner planes held, and lined up the two sides by the potentials at their atoms. The insulator's edges are medians over 6 cells of the glass alone, which PET-MAD quenched and r²SCAN relaxed. They are from PBE0 with 1/ε∞ of exact exchange, in one snapshot of PET-MAD's zero-point and 300 K vibrations. The channel's edges are HSE06's at r²SCAN's lattice, with the valence edge raised as spin–orbit coupling raises r²SCAN's. The code is our DFT code, but for the channel's lattice and spin–orbit shift and the glass's ε∞, which are VASP's.", "check_against_measurements": {"summary": "This method failed its check, against internal photoemission from one group on 12 channels and photoemission from seven groups on silicon. Between channels, a change in the insulator's conduction edge over the channel's valence edge was 0.68 eV off (root mean square), where 0.5 was allowed and predicting no change gives 0.70. A change of insulator was 0.69 eV off for electrons, against 0.64, and 0.87 for holes, against 0.92. Without silica, both were about twice as far off as predicting no change. Against internal photoemission, the conduction edges of insulators other than silica lay 0.5 eV too low on silicon, on average, and 0.5 eV too high on germanium. Barriers for holes were 0.7 eV too high on average, and Al₂O₃'s and HfO₂'s on silicon 0.9 to 2.3 eV too high. Nine of the alloy channels weren't compared, SiGe among them. The channel's gap, which the barrier for electrons subtracts, is unchecked, as are the density, the permittivity and the bonds.", "properties": {}}, "caveats": ["The potential feels no long-range field, and it sets where the ions near the interface end up, and so the interface's dipole. Melting eight pairs again in r²SCAN moved their mean barriers by up to 0.7 eV, and the standard errors leave that out.", "A stack has a gap if r²SCAN gives it over 0.3 eV at its one k-point. The others are averaged in, and the mean is unsound if they are the majority.", "By our own rule, a cell is partly crystallised if its cations' strongest Bragg peak is over half a perfect crystal's. Glassy ones have 0.15 to 0.4 of it, and some lie between.", "The hybrid's gaps of these glasses can miss those of real films by about 2 eV either way. Silica's is 9.9 eV against a measured 8.9 (Afanas'ev and Stesmans, 2000)."], "against_photoemission": "This very pair wasn't compared. In the check's Al₂O₃ on Si, the insulator's conduction edge over the channel's valence edge is 1.37 eV below the median of 4 series of measurements (whose values span 0.6 eV), and the barrier for holes is 1.87 eV above the median of 6 series of measurements (whose values span 1.0 eV). In the check's AlN on Si, the insulator's conduction edge over the channel's valence edge is 1.70 eV below one group's measured value, and the barrier for holes is 0.53 eV below what follows from that group's gap of the insulator. In the check's Al₂Hf₂O₇ on Si, the insulator's conduction edge over the channel's valence edge is 0.76 eV below one group's measured value, and the barrier for holes is 1.77 eV above one group's measured value. In the check's AlLaO₃ on Si, the insulator's conduction edge over the channel's valence edge is within 0.1 eV of one group's measured value, and the barrier for holes is 0.36 eV above what follows from that group's gap of the insulator. Nitrogen moves the valence edge, and this design may miss by another amount.", "this_stack": {"electron_barrier_ev": 1.971, "hole_barrier_ev": 2.723, "r2scan_gap_at_one_k_point_ev": 0.219}, "mean_of_all_stacks": {"electron_barrier_ev": 1.905, "hole_barrier_ev": 2.786, "percent_with_a_gap": 80.0}, "partly_crystallised": false, "strongest_bragg_peak_of_the_cations": 0.138, "mean_atom_of_the_channel_faces": {"bonds_to_insulator_anions": 1.938, "bonds_to_insulator_cations": 0.188, "bonds_along_the_face": 0.0, "share_with_under_four_bonds": 0.062}, "largest_force_left_ev_angstrom": 0.148, "quench_ps": 14.1, "structure_from_learned_potential": {"lattice_angstrom": [[10.88, 0.0, 0.0], [0.0, 10.88, 0.0], [0.0, 0.0, 34.133]], "sites_fractional": [["Si", 0.9644, 0.9726, 0.3978], ["Si", 0.2815, 0.2755, 0.4034], ["Si", 0.0289, 0.5129, 0.3982], ["Si", 0.2337, 0.7203, 0.3991], ["Si", 0.525, 0.021, 0.4026], ["Si", 0.7281, 0.2262, 0.3958], ["Si", 0.499, 0.4759, 0.4018], ["Si", 0.7784, 0.7713, 0.4077], ["Si", 0.1318, 0.3668, 0.3607], ["Si", 0.3775, 0.1239, 0.3625], ["Si", 0.1222, 0.8687, 0.361], ["Si", 0.3837, 0.6199, 0.3613], ["Si", 0.6248, 0.3704, 0.357], ["Si", 0.8662, 0.1147, 0.3566], ["Si", 0.6331, 0.8735, 0.3633], ["Si", 0.8758, 0.6252, 0.3631], ["Si", 0.9995, 0.2462, 0.3204], ["Si", 0.2483, 0.9993, 0.3216], ["Si", 0.9979, 0.7476, 0.3199], ["Si", 0.253, 0.4985, 0.3201], ["Si", 0.4958, 0.2472, 0.3188], ["Si", 0.7436, 0.9936, 0.3177], ["Si", 0.5038, 0.751, 0.3216], ["Si", 0.7518, 0.5023, 0.3204], ["Si", 0.125, 0.125, 0.2789], ["Si", 0.375, 0.375, 0.2789], ["Si", 0.125, 0.625, 0.2789], ["Si", 0.375, 0.875, 0.2789], ["Si", 0.625, 0.125, 0.2789], ["Si", 0.875, 0.375, 0.2789], ["Si", 0.625, 0.625, 0.2789], ["Si", 0.875, 0.875, 0.2789], ["Si", 0.0, 0.0, 0.2391], ["Si", 0.25, 0.25, 0.2391], ["Si", 0.0, 0.5, 0.2391], ["Si", 0.25, 0.75, 0.2391], ["Si", 0.5, 0.0, 0.2391], ["Si", 0.75, 0.25, 0.2391], ["Si", 0.5, 0.5, 0.2391], ["Si", 0.75, 0.75, 0.2391], ["Si", 0.125, 0.375, 0.1992], ["Si", 0.375, 0.125, 0.1992], ["Si", 0.125, 0.875, 0.1992], ["Si", 0.375, 0.625, 0.1992], ["Si", 0.625, 0.375, 0.1992], ["Si", 0.875, 0.125, 0.1992], ["Si", 0.625, 0.875, 0.1992], ["Si", 0.875, 0.625, 0.1992], ["Si", 0.0, 0.25, 0.1594], ["Si", 0.25, 0.0, 0.1594], ["Si", 0.0, 0.75, 0.1594], ["Si", 0.25, 0.5, 0.1594], ["Si", 0.5, 0.25, 0.1594], ["Si", 0.75, 0.0, 0.1594], ["Si", 0.5, 0.75, 0.1594], ["Si", 0.75, 0.5, 0.1594], ["Si", 0.125, 0.125, 0.1195], ["Si", 0.375, 0.375, 0.1195], ["Si", 0.125, 0.625, 0.1195], ["Si", 0.375, 0.875, 0.1195], ["Si", 0.625, 0.125, 0.1195], ["Si", 0.875, 0.375, 0.1195], ["Si", 0.625, 0.625, 0.1195], ["Si", 0.875, 0.875, 0.1195], ["Si", 0.9968, 0.005, 0.0809], ["Si", 0.2473, 0.2555, 0.0794], ["Si", 0.0037, 0.4988, 0.0774], ["Si", 0.2528, 0.7496, 0.0782], ["Si", 0.5015, 0.9982, 0.0783], ["Si", 0.7519, 0.251, 0.0791], ["Si", 0.5018, 0.5034, 0.0805], ["Si", 0.748, 0.751, 0.0801], ["Si", 0.1339, 0.3806, 0.0351], ["Si", 0.3837, 0.1387, 0.0412], ["Si", 0.1274, 0.8867, 0.042], ["Si", 0.3919, 0.6331, 0.0387], ["Si", 0.6344, 0.3871, 0.0414], ["Si", 0.876, 0.1273, 0.0387], ["Si", 0.629, 0.8732, 0.038], ["Si", 0.8749, 0.6297, 0.0403], ["Si", 0.0204, 0.229, 0.997], ["Si", 0.2373, 0.0335, 0.0033], ["Si", 0.9698, 0.7904, 0.0062], ["Si", 0.2956, 0.492, 0.9982], ["Si", 0.4989, 0.2794, 0.0019], ["Si", 0.7568, 0.9955, 0.9971], ["Si", 0.5325, 0.7331, 0.9921], ["Si", 0.7396, 0.5237, 0.9975], ["O", 0.8498, 0.0984, 0.546], ["B", 0.2398, 0.5146, 0.6742], ["N", 0.5786, 0.4941, 0.4479], ["N", 0.3891, 0.7929, 0.7806], ["N", 0.1723, 0.0974, 0.7844], ["O", 0.6665, 0.348, 0.8194], ["O", 0.9795, 0.0873, 0.6766], ["O", 0.4674, 0.9676, 0.443], ["B", 0.9594, 0.0436, 0.6403], ["Al", 0.0682, 0.6095, 0.4673], ["Al", 0.1813, 0.613, 0.6012], ["N", 0.9806, 0.3877, 0.887], ["O", 0.0394, 0.9895, 0.8542], ["N", 0.6288, 0.9005, 0.7336], ["Al", 0.7563, 0.1733, 0.6532], ["B", 0.5086, 0.3646, 0.5341], ["N", 0.3993, 0.3172, 0.792], ["N", 0.6154, 0.4218, 0.5189], ["B", 0.8941, 0.145, 0.5106], ["Al", 0.6362, 0.2535, 0.8609], ["Al", 0.1251, 0.6761, 0.861], ["O", 0.6418, 0.197, 0.6126], ["Al", 0.8798, 0.527, 0.7479], ["N", 0.2489, 0.3739, 0.922], ["N", 0.841, 0.0574, 0.6199], ["Al", 0.0088, 0.7922, 0.7398], ["Al", 0.3816, 0.1179, 0.8846], ["B", 0.2971, 0.8152, 0.5502], ["N", 0.2459, 0.5788, 0.9598], ["O", 0.0347, 0.0807, 0.426], ["B", 0.4159, 0.929, 0.9477], ["Al", 0.9071, 0.4996, 0.5899], ["B", 0.5386, 0.0512, 0.8145], ["O", 0.4791, 0.8974, 0.6478], ["B", 0.359, 0.3212, 0.9402], ["Al", 0.8645, 0.3834, 0.4664], ["Al", 0.6192, 0.6118, 0.8551], ["Al", 0.4824, 0.9415, 0.5989], ["N", 0.9701, 0.6201, 0.8579], ["Al", 0.1432, 0.5984, 0.7761], ["O", 0.4149, 0.0962, 0.6022], ["O", 0.4892, 0.5594, 0.8248], ["N", 0.9686, 0.6517, 0.7697], ["B", 0.6672, 0.5526, 0.9384], ["Al", 0.1492, 0.6964, 0.9358], ["B", 0.1356, 0.7295, 0.6695], ["O", 0.2399, 0.2403, 0.4479], ["Al", 0.4847, 0.2472, 0.6097], ["O", 0.241, 0.3316, 0.5305], ["N", 0.8756, 0.4021, 0.7879], ["O", 0.0373, 0.7388, 0.6916], ["O", 0.1983, 0.8357, 0.6548], ["B", 0.4413, 0.2018, 0.8032], ["O", 0.95, 0.2705, 0.958], ["B", 0.2711, 0.8618, 0.8748], ["O", 0.3026, 0.5485, 0.7635], ["B", 0.292, 0.8272, 0.7547], ["O", 0.0201, 0.6267, 0.5866], ["B", 0.6723, 0.9076, 0.5347], ["Al", 0.9377, 0.974, 0.5791], ["B", 0.0674, 0.1328, 0.768], ["O", 0.4532, 0.9824, 0.9116], ["Al", 0.8725, 0.6608, 0.8182], ["B", 0.3145, 0.3885, 0.563], ["N", 0.0551, 0.7744, 0.4883], ["N", 0.4331, 0.2254, 0.9231], ["N", 0.712, 0.2551, 0.906], ["B", 0.0119, 0.5169, 0.8814], ["O", 0.6735, 0.0637, 0.9647], ["O", 0.9881, 0.4702, 0.445], ["Al", 0.1301, 0.3091, 0.8919], ["N", 0.8685, 0.8944, 0.9808], ["O", 0.942, 0.852, 0.5459], ["B", 0.9983, 0.3928, 0.7846], ["Al", 0.8951, 0.0593, 0.7185], ["O", 0.3336, 0.0999, 0.5117], ["O", 0.2012, 0.7419, 0.5645], ["N", 0.1138, 0.4145, 0.7741], ["Al", 0.601, 0.194, 0.9424], ["O", 0.7924, 0.32, 0.6644], ["N", 0.1313, 0.6167, 0.4178], ["O", 0.9899, 0.3772, 0.571], ["N", 0.4804, 0.8162, 0.9531], ["N", 0.6313, 0.9591, 0.8123], ["N", 0.1971, 0.6165, 0.656], ["O", 0.7809, 0.5201, 0.5584], ["N", 0.3892, 0.3738, 0.9794], ["B", 0.0418, 0.9111, 0.8848], ["Al", 0.3138, 0.2481, 0.4923], ["N", 0.3759, 0.2405, 0.6521], ["B", 0.1629, 0.9572, 0.6381], ["B", 0.9424, 0.8594, 0.9469], ["B", 0.1558, 0.8597, 0.4887], ["N", 0.2827, 0.8661, 0.5097], ["Al", 0.8983, 0.8692, 0.4879], ["N", 0.0234, 0.7632, 0.96], ["Al", 0.3688, 0.6432, 0.8015], ["B", 0.6751, 0.4827, 0.7239], ["O", 0.3601, 0.7772, 0.8787], ["N", 0.5064, 0.1548, 0.8422], ["O", 0.8709, 0.507, 0.639], ["Al", 0.4847, 0.9137, 0.7605], ["B", 0.6905, 0.5699, 0.4579], ["N", 0.1489, 0.8243, 0.8895], ["Al", 0.5038, 0.8213, 0.8985], ["O", 0.3921, 0.8418, 0.5723], ["N", 0.3321, 0.9316, 0.7277], ["B", 0.2653, 0.0047, 0.5023], ["N", 0.0505, 0.976, 0.6178], ["N", 0.7864, 0.5023, 0.7055], ["N", 0.2556, 0.0377, 0.6497], ["N", 0.6269, 0.9646, 0.5662], ["N", 0.5819, 0.4688, 0.7463], ["Al", 0.8505, 0.3453, 0.9228], ["N", 0.4417, 0.3441, 0.5682], ["O", 0.8996, 0.2598, 0.499], ["N", 0.7715, 0.4754, 0.9504], ["N", 0.903, 0.9191, 0.747], ["O", 0.2108, 0.1868, 0.8693], ["Al", 0.3456, 0.9153, 0.6741], ["N", 0.7268, 0.856, 0.5027], ["O", 0.9462, 0.9139, 0.9109], ["O", 0.174, 0.7744, 0.7542], ["O", 0.529, 0.7627, 0.4886], ["O", 0.7807, 0.8037, 0.8136], ["O", 0.7943, 0.3024, 0.4297], ["O", 0.0841, 0.5573, 0.5156], ["B", 0.2138, 0.4983, 0.9276], ["Al", 0.1684, 0.0652, 0.8375], ["B", 0.3196, 0.292, 0.6863], ["O", 0.9689, 0.1669, 0.752], ["O", 0.9447, 0.0438, 0.4886], ["N", 0.7331, 0.0894, 0.6991], ["O", 0.298, 0.2266, 0.7219], ["Al", 0.0461, 0.7138, 0.5423], ["Al", 0.5289, 0.4279, 0.7936], ["B", 0.0498, 0.0495, 0.4631], ["B", 0.6724, 0.8504, 0.8342], ["N", 0.6201, 0.78, 0.8639], ["N", 0.8797, 0.8766, 0.4292], ["Al", 0.2812, 0.3858, 0.7542], ["B", 0.7303, 0.4909, 0.5241], ["N", 0.1548, 0.9908, 0.4793], ["N", 0.2453, 0.4773, 0.5815], ["N", 0.629, 0.6197, 0.9754], ["B", 0.767, 0.4348, 0.8119], ["B", 0.6703, 0.9937, 0.7121], ["Al", 0.7265, 0.0934, 0.5823], ["O", 0.6268, 0.1287, 0.4146], ["N", 0.1307, 0.5617, 0.9009], ["B", 0.5536, 0.4207, 0.4812], ["N", 0.7438, 0.5544, 0.8232], ["B", 0.8183, 0.441, 0.6671], ["B", 0.3382, 0.1251, 0.6356], ["O", 0.4528, 0.3409, 0.4934], ["O", 0.6107, 0.5585, 0.9034], ["O", 0.389, 0.3788, 0.4128], ["O", 0.2143, 0.6468, 0.8212], ["B", 0.6488, 0.7744, 0.4785], ["Al", 0.7563, 0.9011, 0.7716], ["Al", 0.4079, 0.8401, 0.4672], ["N", 0.45, 0.08, 0.7824], ["N", 0.7011, 0.7006, 0.446], ["Al", 0.3075, 0.087, 0.7495], ["O", 0.1307, 0.1267, 0.986], ["O", 0.3007, 0.7724, 0.4379], ["N", 0.7816, 0.5214, 0.4853], ["Al", 0.1162, 0.4308, 0.5477], ["N", 0.2795, 0.4175, 0.6939], ["O", 0.3148, 0.9741, 0.9664], ["O", 0.2922, 0.9783, 0.8584]]}, "structure_after_r2scan": {"lattice_angstrom": [[10.88, 0.0, 0.0], [0.0, 10.88, 0.0], [0.0, 0.0, 34.133]], "sites_fractional": [["Si", 0.9632, 0.9733, 0.396], ["Si", 0.2765, 0.2769, 0.4016], ["Si", 0.0265, 0.5165, 0.3968], ["Si", 0.2311, 0.7249, 0.3976], ["Si", 0.5234, 0.024, 0.4017], ["Si", 0.7255, 0.2297, 0.3945], ["Si", 0.4934, 0.4771, 0.3997], ["Si", 0.7738, 0.773, 0.4054], ["Si", 0.128, 0.3688, 0.3599], ["Si", 0.3743, 0.1241, 0.3622], ["Si", 0.12, 0.8703, 0.3599], ["Si", 0.3811, 0.6233, 0.3606], ["Si", 0.6223, 0.3725, 0.356], ["Si", 0.8649, 0.1172, 0.3562], ["Si", 0.6303, 0.8756, 0.3626], ["Si", 0.8729, 0.6257, 0.3623], ["Si", 0.9986, 0.2463, 0.3196], ["Si", 0.2477, 0.9994, 0.3208], ["Si", 0.9969, 0.7472, 0.3191], ["Si", 0.2524, 0.499, 0.3196], ["Si", 0.4943, 0.2464, 0.3184], ["Si", 0.7435, 0.9944, 0.3173], ["Si", 0.5033, 0.7518, 0.3207], ["Si", 0.751, 0.5019, 0.3195], ["Si", 0.125, 0.125, 0.2789], ["Si", 0.375, 0.375, 0.2789], ["Si", 0.125, 0.625, 0.2789], ["Si", 0.375, 0.875, 0.2789], ["Si", 0.625, 0.125, 0.2789], ["Si", 0.875, 0.375, 0.2789], ["Si", 0.625, 0.625, 0.2789], ["Si", 0.875, 0.875, 0.2789], ["Si", 0.0, 0.0, 0.2391], ["Si", 0.25, 0.25, 0.2391], ["Si", 0.0, 0.5, 0.2391], ["Si", 0.25, 0.75, 0.2391], ["Si", 0.5, 0.0, 0.2391], ["Si", 0.75, 0.25, 0.2391], ["Si", 0.5, 0.5, 0.2391], ["Si", 0.75, 0.75, 0.2391], ["Si", 0.125, 0.375, 0.1992], ["Si", 0.375, 0.125, 0.1992], ["Si", 0.125, 0.875, 0.1992], ["Si", 0.375, 0.625, 0.1992], ["Si", 0.625, 0.375, 0.1992], ["Si", 0.875, 0.125, 0.1992], ["Si", 0.625, 0.875, 0.1992], ["Si", 0.875, 0.625, 0.1992], ["Si", 0.0, 0.25, 0.1594], ["Si", 0.25, 0.0, 0.1594], ["Si", 0.0, 0.75, 0.1594], ["Si", 0.25, 0.5, 0.1594], ["Si", 0.5, 0.25, 0.1594], ["Si", 0.75, 0.0, 0.1594], ["Si", 0.5, 0.75, 0.1594], ["Si", 0.75, 0.5, 0.1594], ["Si", 0.125, 0.125, 0.1195], ["Si", 0.375, 0.375, 0.1195], ["Si", 0.125, 0.625, 0.1195], ["Si", 0.375, 0.875, 0.1195], ["Si", 0.625, 0.125, 0.1195], ["Si", 0.875, 0.375, 0.1195], ["Si", 0.625, 0.625, 0.1195], ["Si", 0.875, 0.875, 0.1195], ["Si", 0.9972, 0.0053, 0.0798], ["Si", 0.2443, 0.2574, 0.0791], ["Si", 0.0018, 0.4978, 0.0771], ["Si", 0.2527, 0.7494, 0.0783], ["Si", 0.5041, 0.9938, 0.0789], ["Si", 0.7538, 0.2487, 0.079], ["Si", 0.5, 0.5027, 0.0799], ["Si", 0.748, 0.7495, 0.0797], ["Si", 0.1285, 0.3795, 0.0332], ["Si", 0.3748, 0.1245, 0.0428], ["Si", 0.1218, 0.8787, 0.041], ["Si", 0.3889, 0.6324, 0.0377], ["Si", 0.6347, 0.381, 0.0402], ["Si", 0.8761, 0.1277, 0.0363], ["Si", 0.6269, 0.8682, 0.0368], ["Si", 0.8702, 0.6241, 0.0389], ["Si", 0.0257, 0.2222, 0.9937], ["Si", 0.2334, 0.0218, 0.0031], ["Si", 0.9624, 0.7857, 0.0048], ["Si", 0.2849, 0.4948, 0.9984], ["Si", 0.4715, 0.2843, 0.0108], ["Si", 0.7531, 0.9947, 0.9982], ["Si", 0.5316, 0.7261, 0.9912], ["Si", 0.7353, 0.5169, 0.9957], ["O", 0.8378, 0.1033, 0.5432], ["B", 0.2235, 0.5139, 0.6721], ["N", 0.5711, 0.4969, 0.446], ["N", 0.3779, 0.7877, 0.7768], ["N", 0.1643, 0.0968, 0.7859], ["O", 0.6545, 0.3434, 0.8175], ["O", 0.9707, 0.0742, 0.6744], ["O", 0.467, 0.9706, 0.4422], ["B", 0.9485, 0.0384, 0.6374], ["Al", 0.0644, 0.6164, 0.4654], ["Al", 0.1701, 0.6198, 0.5992], ["N", 0.9702, 0.3803, 0.8846], ["O", 0.0287, 0.9788, 0.852], ["N", 0.6174, 0.9061, 0.7336], ["Al", 0.7483, 0.1732, 0.6509], ["B", 0.4957, 0.3739, 0.5328], ["N", 0.3851, 0.3105, 0.7911], ["N", 0.604, 0.427, 0.5174], ["B", 0.8848, 0.151, 0.5082], ["Al", 0.6275, 0.246, 0.8579], ["Al", 0.1169, 0.6675, 0.8602], ["O", 0.6314, 0.1994, 0.6105], ["Al", 0.8626, 0.5236, 0.7479], ["N", 0.2352, 0.3618, 0.9257], ["N", 0.8308, 0.0582, 0.6169], ["Al", 0.9958, 0.7889, 0.7383], ["Al", 0.3663, 0.1133, 0.8873], ["B", 0.2888, 0.8197, 0.5483], ["N", 0.2425, 0.5762, 0.9578], ["O", 0.0367, 0.0776, 0.4243], ["B", 0.4145, 0.9226, 0.9477], ["Al", 0.8948, 0.5069, 0.589], ["B", 0.5259, 0.046, 0.8147], ["O", 0.4669, 0.9046, 0.646], ["B", 0.3484, 0.3147, 0.9434], ["Al", 0.8593, 0.3896, 0.465], ["Al", 0.6091, 0.6046, 0.8526], ["Al", 0.4734, 0.9457, 0.5967], ["N", 0.9627, 0.6105, 0.8557], ["Al", 0.1297, 0.5902, 0.7752], ["O", 0.4045, 0.0998, 0.5994], ["O", 0.4783, 0.5542, 0.822], ["N", 0.9574, 0.6465, 0.768], ["B", 0.6621, 0.5395, 0.9361], ["Al", 0.1403, 0.6891, 0.9344], ["B", 0.1213, 0.7314, 0.6679], ["O", 0.2318, 0.2449, 0.4462], ["Al", 0.4736, 0.2502, 0.6078], ["O", 0.2272, 0.3344, 0.5295], ["N", 0.8634, 0.3935, 0.7857], ["O", 0.0217, 0.7429, 0.6893], ["O", 0.1854, 0.8371, 0.6527], ["B", 0.4272, 0.1961, 0.8033], ["O", 0.9787, 0.2545, 0.9481], ["B", 0.2611, 0.8557, 0.8746], ["O", 0.2897, 0.5422, 0.7618], ["B", 0.2782, 0.824, 0.7522], ["O", 0.0091, 0.6332, 0.5845], ["B", 0.661, 0.9123, 0.5313], ["Al", 0.926, 0.9779, 0.5756], ["B", 0.06, 0.1273, 0.7679], ["O", 0.4501, 0.9797, 0.9114], ["Al", 0.8629, 0.6577, 0.8171], ["B", 0.3014, 0.393, 0.5618], ["N", 0.049, 0.7816, 0.4856], ["N", 0.4274, 0.2185, 0.9277], ["N", 0.7069, 0.2403, 0.9024], ["B", 0.0054, 0.5068, 0.8793], ["O", 0.6638, 0.0713, 0.968], ["O", 0.9819, 0.4772, 0.4434], ["Al", 0.1009, 0.286, 0.9042], ["N", 0.862, 0.8919, 0.9799], ["O", 0.9301, 0.8559, 0.5428], ["B", 0.9865, 0.3845, 0.7832], ["Al", 0.8865, 0.0534, 0.7167], ["O", 0.3318, 0.1063, 0.5094], ["O", 0.1913, 0.7476, 0.5622], ["N", 0.1007, 0.4094, 0.7718], ["Al", 0.595, 0.176, 0.9364], ["O", 0.7936, 0.3183, 0.6607], ["N", 0.1287, 0.6207, 0.416], ["O", 0.9786, 0.3852, 0.5704], ["N", 0.4802, 0.8114, 0.9523], ["N", 0.6236, 0.9588, 0.8136], ["N", 0.1823, 0.618, 0.6544], ["O", 0.7685, 0.5238, 0.5575], ["N", 0.3813, 0.3736, 0.9816], ["B", 0.0308, 0.9027, 0.8833], ["Al", 0.3029, 0.2545, 0.491], ["N", 0.3646, 0.2409, 0.6502], ["B", 0.1506, 0.9579, 0.6348], ["B", 0.9339, 0.8551, 0.9457], ["B", 0.1469, 0.869, 0.4884], ["N", 0.2763, 0.8718, 0.5081], ["Al", 0.8887, 0.8743, 0.4846], ["N", 0.0142, 0.7573, 0.9584], ["Al", 0.3574, 0.639, 0.7989], ["B", 0.6609, 0.4692, 0.7218], ["O", 0.3513, 0.7724, 0.879], ["N", 0.4902, 0.1517, 0.8424], ["O", 0.8563, 0.5145, 0.6381], ["Al", 0.4687, 0.9123, 0.7574], ["B", 0.6825, 0.5727, 0.4562], ["N", 0.1385, 0.8169, 0.8883], ["Al", 0.4962, 0.8156, 0.8977], ["O", 0.3833, 0.8438, 0.571], ["N", 0.3177, 0.9331, 0.7257], ["B", 0.26, 0.012, 0.5016], ["N", 0.0398, 0.9756, 0.6135], ["N", 0.7734, 0.4941, 0.7047], ["N", 0.2423, 0.0394, 0.6459], ["N", 0.6165, 0.9686, 0.5631], ["N", 0.5657, 0.4556, 0.7434], ["Al", 0.8433, 0.337, 0.919], ["N", 0.43, 0.3509, 0.5669], ["O", 0.8952, 0.2668, 0.4977], ["N", 0.7648, 0.4588, 0.9494], ["N", 0.8893, 0.9156, 0.7461], ["O", 0.195, 0.1719, 0.8768], ["Al", 0.3315, 0.918, 0.6717], ["N", 0.7173, 0.864, 0.4989], ["O", 0.9354, 0.9089, 0.9094], ["O", 0.1613, 0.7712, 0.7517], ["O", 0.5217, 0.763, 0.4869], ["O", 0.7707, 0.8001, 0.8126], ["O", 0.7907, 0.3079, 0.4282], ["O", 0.0746, 0.5638, 0.5138], ["B", 0.2064, 0.4897, 0.9274], ["Al", 0.1575, 0.0622, 0.8397], ["B", 0.3063, 0.2919, 0.6846], ["O", 0.9665, 0.1616, 0.749], ["O", 0.9316, 0.0513, 0.485], ["N", 0.7255, 0.0886, 0.6967], ["O", 0.287, 0.2258, 0.7207], ["Al", 0.036, 0.7198, 0.54], ["Al", 0.515, 0.4207, 0.7914], ["B", 0.0434, 0.0576, 0.4624], ["B", 0.663, 0.8466, 0.8339], ["N", 0.6099, 0.7721, 0.8625], ["N", 0.8747, 0.8792, 0.4265], ["Al", 0.2675, 0.3794, 0.7535], ["B", 0.7204, 0.4947, 0.5229], ["N", 0.1439, 0.002, 0.4821], ["N", 0.2338, 0.484, 0.5793], ["N", 0.6266, 0.6112, 0.9729], ["B", 0.7559, 0.4296, 0.8095], ["B", 0.6599, 0.9961, 0.7108], ["Al", 0.716, 0.0963, 0.5799], ["O", 0.6243, 0.1323, 0.4133], ["N", 0.1239, 0.5521, 0.8997], ["B", 0.5425, 0.4263, 0.4796], ["N", 0.7326, 0.5512, 0.8186], ["B", 0.81, 0.4406, 0.6655], ["B", 0.3267, 0.1267, 0.6329], ["O", 0.4374, 0.3532, 0.4921], ["O", 0.609, 0.5435, 0.9004], ["O", 0.3844, 0.3795, 0.4108], ["O", 0.2041, 0.6439, 0.8194], ["B", 0.6406, 0.7787, 0.4759], ["Al", 0.744, 0.9007, 0.7717], ["Al", 0.4025, 0.8452, 0.4662], ["N", 0.44, 0.0749, 0.7819], ["N", 0.6942, 0.7032, 0.444], ["Al", 0.2964, 0.0874, 0.7494], ["O", 0.1348, 0.1193, 0.984], ["O", 0.2955, 0.7821, 0.436], ["N", 0.7726, 0.5256, 0.4842], ["Al", 0.1036, 0.4366, 0.5461], ["N", 0.263, 0.4154, 0.691], ["O", 0.3121, 0.9659, 0.9661], ["O", 0.2833, 0.9723, 0.8584]]}, "definitions": "The barrier for holes is the channel's valence edge less the insulator's, and that for electrons is the insulator's conduction edge less the channel's. By our own rule, the glass's valence edge passes over one filled level for every 20 anions, which in oxides usually puts it 0.2 to 0.7 eV under the highest, and with nitrogen can put it further. Its conduction edge passes over up to as many empty levels that are spread over fewer than ten atoms.", "run_times": ["r²SCAN and HSE06 on the channel's crystal in our DFT code (8 atoms): 26 s on 16 vCPUs (Intel Xeon).", "melt, quench and vibrations of the glass with PET-MAD, 6 runs (141 atoms): 1,379 to 2,141 s each on 4 vCPUs (Intel Xeon).", "r²SCAN relaxation of the glass in our DFT code, 6 runs (141 atoms): 123 to 477 s each on 16 vCPUs (AMD EPYC, Intel Xeon).", "levels of the glass in our DFT code, once with HSE06 and twice with dielectric-dependent PBE0, 6 runs (141 atoms): 166 to 374 s each on 16 vCPUs (AMD EPYC, Intel Xeon).", "melt and quench of the insulator on the channel with PET-MAD, 10 runs (259 atoms): 639 to 1,161 s each on 16 vCPUs (AMD EPYC, Intel Xeon).", "r²SCAN relaxation of the stack in our DFT code, 10 runs (259 atoms): 107 to 294 s each on 16 vCPUs (AMD EPYC, Intel Xeon)."]}